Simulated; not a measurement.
{"film": "amorphous In–Ga–Zn oxide (In:Ga:Zn = 3:1:1)", "defect": "one added H", "method": "Plane-wave PAW DFT in VASP 6.6.1, with the potentials In_d, Ga_d_GW, Zn, O and H, at 450 eV, in a periodic amorphous cell of about 72 metal atoms, made self-consistent at the one k-point (¼, ¼, ¼). Each run begins with a rough one in PBEsol, which in a charged cell gives a BRMIX warning, as it starts from neutral atoms. Every run is a single point at a structure that r²SCAN relaxed in our DFT code, in a cell that a learned potential had quenched. A defect's structure is a minimum from a search about one site. It needn't be the lowest there, nor its charge the stable one. The cell has one defect for about 100 O, and a uniform background cancels any charge. Its O are matched to the perfect film's by the least movement, which also names any vacant site, and a distance from the defect is from the nearest of that site and its H. r²SCAN and LAK are meta-GGAs, and HSE06 is a screened hybrid. A quadrupole coupling, as NMR sees it, is C_Q = eQV_zz/h, where V_zz is the largest principal value in size of the electric field gradient at the nucleus, with the atoms at rest and no spin. η is that tensor's asymmetry, from 0 to 1, and near 1 the sign of C_Q means little. Q is 2.85783 for ²H, −25.58 for ¹⁷O, 772 for ¹¹⁵In, 107 for ⁷¹Ga and 122 for ⁶⁷Zn, in mb (Pyykkö, Mol. Phys. 116, 1328, 2018), the last good to 8%. The cores are frozen, so their polarisation is left out. The atoms described are any H, any hydroxyl's O, the nearest metal to any H on metal and, where electrons are trapped, the nearby metal or pair of metals whose spheres gain most s electrons in r²SCAN. Beside an H, those must also match the metals that hold the electrons in our DFT code. If that leaves no O or no metal, the most changed one is added, which is that within 4 Å whose 1s level the defect moves most, up or down. In, Ga and Zn count as bonded to O within 2.65, 2.35 and 2.5 Å, and to H within 2.45, 2.2 and 2.25, and H to O within 1.3.", "film's_making": "The film is modelled by 8 cubic, periodic and stoichiometric cells of 168 atoms, with no surface and no hydrogen of their own. A learned potential cooled each from a melt, at 10 K/ps from 1,900 to 700 K, at no pressure. r²SCAN relaxed the cells to zero pressure, though a cube keeps a shear stress of about 1 GPa, and aged them: it put a vacancy (neutral, and +2) or a proton at each O, or a hydride beside each metal atom, relaxed, undid that and relaxed again, and kept any form that was over 0.04 eV lower with no O–O or metal–metal bond. A wider search can still find lower ones. A sputtered or ALD film isn't made so, and its structure may differ.", "known_errors": "Against PySCF's r²SCAN with all electrons in 11 small molecules, the gradients at In, Ga and Zn were on average 10 to 12% too small with the usual potentials, and 2 to 4% with semicore ones, which free the next s and p shells. With either they were about 4% too small at O, and 3% too large at H. In four cells of amorphous InGaZnO₄, semicore potentials raised In's by 10%, Ga's by 9% and Zn's by 4%. No value here is corrected for that. In five defects' cells with the usual potentials, a cutoff of 600 eV or four k-points moved an element's in r²SCAN by under 1% on average. No larger cell was tried, and no second code has repeated a film.", "lab_check": "Against seven measured couplings of Zn, Ga and O in crystalline oxides and hydroxides, r²SCAN's median miss was 20%, which misses our bar of 15%, LAK's 20% and HSE06's 18%. r²SCAN's were 20 to 26% too small at three Ga, 43% at the one Zn, and up to 17% too large at three O. With semicore potentials, which we tried afterwards, its median miss was 18%. We found none at In or H, or in a film.", "series": "Quadrupole couplings: added H atoms in amorphous In–Ga–Zn oxide (In:Ga:Zn = 3:1:1)", "cell": {"name": "cell 8, site 110", "atoms_with_no_defect": "In42 Ga14 Zn14 O98", "side_Å": 12.97, "film's_density_g/cm³": 6.27}, "charge": "−1", "hydrogen_is": "a hydroxyl", "atoms_within_4_Å_of_the_defect_or_described_below,_by_their_numbers_in_this_cell,_xyz_in_Å": "H 168: 0.00 0.00 0.00; O 76: 0.21 0.98 -0.15; O 146: -0.29 -1.55 0.17; Ga 47: -1.56 1.76 -0.21; Zn 64: 0.78 1.12 -2.15; O 117: -2.14 0.73 1.21; In 39: 1.34 1.44 1.70; O 82: 0.18 -0.72 -2.61; In 5: -1.25 -1.89 -1.67; O 161: 2.38 -0.43 1.54; In 19: 1.74 -2.26 0.46; Ga 43: -1.13 -2.48 1.55; O 121: -1.98 1.58 -1.98; O 165: 0.10 0.79 3.32; O 112: -3.13 -0.87 -1.24; O 96: 2.69 -1.85 -1.44; Ga 53: -1.66 1.21 2.99; O 142: -0.06 -2.17 3.00; O 110: 2.67 1.32 -2.43; In 15: -3.81 -0.46 0.73; O 167: 0.62 3.30 2.00; O 138: -1.74 3.52 0.07; O 157: 0.38 3.23 -2.23", "about_this_form": ["In r²SCAN this form's highest filled level lies over the conduction edge or within 0.3 eV of it, so in a larger cell the band may take its electrons.", "Its H is bonded as at charge +1, and metals nearby trap the two further electrons. Except in Ga-rich films with no In, such forms nearly always lie over their site's form at +1 in HSE06, even with the Fermi level at the conduction edge.", "The film doesn't go back once this defect is undone, so its changes include a lasting rearrangement."], "nuclei": [{"nucleus": "²H of atom 168", "is": "a hydroxyl's H", "neighbours_(and_how_many_O_each_metal_has)": "nearest O at 1.015 and 1.59 Å; its O has Ga at 1.93 Å (4 O), Zn at 2.08 Å (5 O), In at 2.22 Å (6 O)", "C_Q_MHz": {"r²SCAN": 0.159, "LAK": 0.156, "HSE06": 0.159}, "η": {"r²SCAN": 0.07, "LAK": 0.08, "HSE06": 0.07}}, {"nucleus": "¹⁷O of atom 76", "is": "a hydroxyl's O", "neighbours_(and_how_many_O_each_metal_has)": "Ga at 1.93 Å (4 O), Zn at 2.08 Å (5 O), In at 2.22 Å (6 O); H at 1.015 Å", "from_the_defect_Å": 1.01, "in_the_perfect_film": "Ga at 1.86 Å (4 O), In at 2.14 Å (6 O), Zn at 2.15 Å (5 O), In at 2.17 Å (6 O)", "moved_from_there_Å": 0.25, "in_the_perfect_film_in_r²SCAN": {"C_Q_MHz": 4.2, "η": 0.49}, "C_Q_MHz": {"r²SCAN": -3.45, "LAK": -3.75, "HSE06": -3.43}, "η": {"r²SCAN": 0.52, "LAK": 0.46, "HSE06": 0.56}}, {"nucleus": "¹¹⁵In of atom 19", "is": "a metal with a share of the trapped electrons", "neighbours": "O at 2.16, 2.17 and 2.22 Å; nearest metal In at 3.04 Å", "from_the_defect_Å": 2.89, "in_the_perfect_film": "O at 2.07, 2.09, 2.14, 2.15, 2.31 and 2.40 Å; nearest metal Zn at 2.77 Å", "moved_from_there_Å": 1.83, "s_electrons_gained_in_r²SCAN": 0.28, "in_the_perfect_film_in_r²SCAN": {"C_Q_MHz": 131, "η": 0.82}, "C_Q_MHz": {"r²SCAN": -153, "LAK": -172, "HSE06": -166}, "η": {"r²SCAN": 0.85, "LAK": 0.75, "HSE06": 0.84}}], "other_atoms_within_4_Å": {"columns": "the atom (and its neighbours), its distance from the defect in Å, C_Q in MHz in the perfect film in r²SCAN, the same here in r²SCAN, LAK and HSE06, and η here in r²SCAN", "rows": ["O 146 (In2Ga) 1.59 4.92 2.73 2.53 2.92 0.10", "Ga 47 (4 O) 2.36 14.8 25.3 25.4 26.3 0.22", "Zn 64 (5 O) 2.54 16.8 -15.0 -15.4 -15.6 0.63", "O 117 (InGa2) 2.56 6.10 6.08 5.72 6.29 0.38", "In 39 (6 O) 2.60 156 -246 -247 -263 0.84", "O 82 (InGaZn2, was In2GaZn2) 2.71 2.14 2.38 2.24 2.50 0.78", "In 5 (6 O) 2.81 -135 -210 -209 -222 0.67", "O 161 (In4) 2.86 -3.31 2.75 2.57 2.87 0.96", "Ga 43 (4 O) 3.13 12.7 -12.4 -12.3 -12.8 0.56", "O 121 (InGa2) 3.21 4.51 4.60 4.28 4.83 0.73", "O 165 (In2GaZn, was InGaZn) 3.42 4.40 4.03 3.73 4.22 0.69", "O 112 (In3Ga) 3.48 1.79 -1.57 -1.46 -1.70 0.94", "O 96 (In2Zn2) 3.57 -2.07 -1.83 -1.62 -1.77 0.23", "Ga 53 (4 O) 3.63 -18.3 -21.0 -21.0 -21.9 0.38", "O 142 (In2Ga, was In3Ga) 3.71 -2.97 2.87 2.68 3.06 0.87", "O 110 (InZn2, was In2Zn2) 3.85 2.96 1.90 1.73 -2.06 0.98", "In 15 (6 O) 3.90 209 136 135 141 0.33", "O 167 (InGaZn) 3.91 4.68 4.96 4.54 5.16 0.27", "O 138 (InGaZn) 3.93 -3.69 -3.76 -3.60 -3.94 0.57", "O 157 (In2GaZn) 3.94 2.65 2.31 -2.19 2.45 0.97"]}, "run_times": ["r²SCAN ground state, with core levels and field gradients, in VASP, 2 runs (168 to 169 atoms): 690 to 1,444 s each on 16 vCPUs (AMD EPYC, Intel Xeon).", "LAK ground state, with core levels and field gradients, in VASP (169 atoms): 554 s on 16 vCPUs (AMD EPYC).", "HSE06 ground state, with core levels and field gradients, in VASP (169 atoms): 3,614 s on 16 vCPUs (AMD EPYC)."]}